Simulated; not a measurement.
{"series": "The resistivity of Pb in place of an atom in conductors for wiring", "what_changes": "the conductor, and the site in a compound", "about": "These values are gathered from the members' own records, and the series may have further members that aren't given here. A pair of members is compared in the methods that have both. The methods disagree on it if two put it in opposite orders, each by more than any stated margin, and it's otherwise too close to tell if one is within that margin. Signs are counted likewise. A percentage is null where the mean size is within the margin. Agreement between methods doesn't show that they're right.", "quantities": [{"quantity": "the added resistivity in the dilute limit, in µΩ·cm per at.%, as a mean over directions", "methods_and_checks": ["The cold residual resistivity of a lone relaxed defect, by plane-wave PAW DFT, with no spin–orbit coupling. This method passed its lab check on elemental metals. The main method differed from the measured residual resistivities of 67 solutes and vacancies, in 12 elemental metals, by 30% on average, where our limit for passing is 35%. The 6 vacancies were off by a factor of 1.6 on average (5 too high), and the 12 solutes in cobalt by a factor of 1.6 on average (11 too low). The worst was a magnetic solute, too low by a factor of 4.9 in r²SCAN, but within a quarter in three other functionals. The main method differed from 6 less certain values, among them Ru's only two, by a factor of 2.3 on average. We found no measurement for Rh, Ir or a compound."], "members": [{"member": "Ir: Pb on the Ir site", "r²SCAN": 4.33, "PBEsol": 4.3, "RPBE": 4.34, "LAK": 4.45}, {"member": "Mo: Pb on the Mo site", "note": "Its r²SCAN energy of formation is about 0.3 eV lower than in the small cell, and so may not have converged.", "r²SCAN": 7.33, "PBEsol": 6.75, "RPBE": 7.09, "LAK": 8.32}, {"member": "Rh: Pb on the Rh site", "r²SCAN": 3.4, "PBEsol": 3.46, "RPBE": 3.48, "LAK": 3.39}, {"member": "Ru: Pb on the Ru site", "r²SCAN": 8.08, "PBEsol": 8.13, "RPBE": 8.19, "LAK": 8.19}, {"member": "Ta: Pb on the Ta site", "r²SCAN": 7.1, "PBEsol": 6.6, "RPBE": 7.1, "LAK": 8.31}, {"member": "Al: Pb on the Al site", "r²SCAN": 1.03, "PBEsol": 0.891, "RPBE": 0.885, "LAK": 1.02}, {"member": "Co: Pb on the Co site"}, {"member": "Nb: Pb on the Nb site", "r²SCAN": 5.85, "PBEsol": 5.63, "RPBE": 5.85, "LAK": 6.37}, {"member": "W: Pb on the W site", "note": "Spin–orbit coupling, which these values lack, raises the small cell's by 47%.", "r²SCAN": 10.5, "PBEsol": 8.86, "RPBE": 9.66, "LAK": 14.0}]}]}